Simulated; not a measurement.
{"formula": "ZrSnSe2S2", "space_group": "Pmn2_1", "property": "orbital make-up of the electronic states", "method": {"name": "r²SCAN+rVV10, with Löwdin's projections of the states", "program": "our DFT code", "known_error": "In our tests on 61 crystals, our DFT code and VASP agreed within 0.05 eV on a centre and 1 point on a share nine times in ten, but another choice of orbitals often changes a share by 10 to 60% of itself, and typically moves a centre by 0.1 eV, or by 0.3 for an early metal's d and 0.7 for a metal's p."}, "notes": ["Our DFT code projects the states on free atoms' orbitals, made orthogonal by Löwdin's method, and our own script averages over energy, so counts and shares are approximate.", "A shell's centre is the mean energy of the middle 80% of its filled states, over all its element's atoms, and its marks are the means around their 10% and 90% points. Its count includes its share of the bonds, so a formally empty shell has one too.", "Energies are from the valence-band top, and states are counted down to −17 eV. A shell may have gaps between its marks, so its centre is a mean and needn't be a level. Weight in a distant band can pull a mark far out, and the centre too.", "The shares of the highest filled and the lowest empty state are means over any states that are degenerate with them. Those within 0.3 eV can differ, since a flatter band nearby can outweigh that state.", "The rest of the states lies in shells that aren't named, such as most elements' outer s, or in no orbital, as between the atoms. Most metals' empty p shells aren't projected on, so their neighbours' counts and shares take in part of that weight.", "These states are calculated without spin–orbit coupling, which would split Se 4p and Sn 5p."], "caution": "The crystal's structure or ground state is in some doubt; see the notes after the results.", "values": {"filled_shells": {"Zr 4d": {"electrons_per_atom": 2.5, "centre_eV": null, "lower_mark_eV": null, "upper_mark_eV": -1.2}, "Sn 5s": {"electrons_per_atom": 1.2, "centre_eV": -7.76, "lower_mark_eV": -13.5, "upper_mark_eV": -5.4}, "Sn 5p": {"electrons_per_atom": 2.0, "centre_eV": null, "lower_mark_eV": null, "upper_mark_eV": -2.0}, "Se 4p": {"electrons_per_atom": 4.4, "centre_eV": -2.12, "lower_mark_eV": -4.9, "upper_mark_eV": -0.6}, "S 3p": {"electrons_per_atom": 4.6, "centre_eV": -2.18, "lower_mark_eV": -4.0, "upper_mark_eV": -0.7}}, "shares_within_0.3_eV_of_the_valence_band_top_percent": {"Se 4p": 51, "S 3p": 44, "Zr 4d": 2, "Sn 5p": 1, "the rest": 2}, "shares_within_0.3_eV_of_the_conduction_band_bottom_percent": {"Se 4p": 36, "Zr 4d": 29, "Sn 5s": 27, "S 3p": 3, "Sn 5p": 1, "the rest": 4}, "shares_of_the_highest_filled_state_percent": {"S 3p": 53, "Se 4p": 44, "the rest": 3}, "shares_of_the_lowest_empty_state_percent": {"Se 4p": 42, "Sn 5s": 27, "Zr 4d": 24, "S 3p": 3, "the rest": 4}}, "structure": {"cell": {"a": 3.729, "b": 6.583, "c": 12.206}, "sites": [["Zr", "2a", 0, 0.0879, 0], ["Sn", "2a", 0, 0.4145, 0.4971], ["Se", "2a", 0, 0.4296, 0.1291], ["Se", "2a", 0, 0.7476, 0.8673], ["S", "2a", 0, 0.0742, 0.6146], ["S", "2a", 0, 0.7547, 0.3829]], "relaxed_in": "r²SCAN+rVV10", "starting_structure": "a calculated one from the Open Quantum Materials Database"}, "ground_state": {"method": "r²SCAN+rVV10", "program": "our DFT code", "energy_above_hull_meV_per_atom": 91, "magnetic_order": "none"}, "notes_on_the_results": {"notes": ["Part of Zr 4d lies far down, among the s bands, which pull its lower mark down to −10.0 eV, and can pull its centre too, which comes out at −3.19 eV, so neither is given as a value.", "Part of Sn 5p lies far down, among the s bands, which pull its lower mark down to −12.7 eV, and can pull its centre too, which comes out at −5.67 eV, so neither is given as a value.", "The remaining notes are on the crystal's structure and ground state.", "The crystal's relaxation moved far from the starting structure.", "In r²SCAN+rVV10, a gap as narrow as this crystal's is often half the real one, or less."]}, "run_times": {"this_property": ["Our DFT code, r²SCAN+rVV10 single point with density of states (12 atoms, 120 k-points, 675-point k-mesh for the density of states): 45 s on 16 vCPUs (AMD EPYC)."]}}